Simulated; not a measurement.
{"formula": "C8H8HgN4S2", "space_group": "Fdd2", "property": "electric field gradients and quadrupole couplings", "method": {"name": "r²SCAN+rVV10", "program": "dft", "known_error": "These runs use's own PAW data, which differ from the ground state's."}, "notes": ["The gradients are for atoms at rest. Vzz is the tensor's principal value of largest size. A coupling is the size of eQVzz/h, for the isotope's tabulated quadrupole moment Q (Stone, IAEA, INDC(NDS)-0833, 2021). A site's number counts its element's sites in the structure's order.", "Spin–orbit coupling is left out, which can move the gradients at and beside Hg. In our tests it moved some heavy elements' by next to nothing, and Bi's in Bi₂Se₃ by over half.", "We haven't compared a gradient at Hg with measurement, so the known error doesn't cover it.", "Our tests had no ²H, and no ¹⁴N in a molecule. Where water or a CH₃, NH₃ or NH₄ group turns, a measured coupling is an average, and can be far smaller.", "The remaining notes are on the crystal's structure and ground state.", "The gap in r²SCAN+rVV10 is typically 20 to 30% too narrow, by our tests."], "caution": "Some of these results are doubtful; see the notes after them.", "values": {"sites": {"Hg": {"Vzz_1e21_V_per_m2": -44.5, "asymmetry": 0.51, "Vzz_axis": "towards a neighbouring S", "isotope": "201Hg", "quadrupole_coupling_size_MHz": 416, "highest_NQR_line_MHz": 217}, "C1": {"Vzz_1e21_V_per_m2": 3.51, "asymmetry": 0.5}, "C2": {"Vzz_1e21_V_per_m2": 2.81, "asymmetry": 0.65}, "C3": {"Vzz_1e21_V_per_m2": -3.27, "asymmetry": 0.01}, "C4": {"Vzz_1e21_V_per_m2": 0.87, "asymmetry": 0.35}, "N1": {"Vzz_1e21_V_per_m2": -8.89, "asymmetry": 0.55, "isotope": "14N", "quadrupole_coupling_size_MHz": 4.39, "highest_NQR_line_MHz": 3.89}, "N2": {"Vzz_1e21_V_per_m2": -8.57, "asymmetry": 0.37, "isotope": "14N", "quadrupole_coupling_size_MHz": 4.24, "highest_NQR_line_MHz": 3.57}, "N3": {"Vzz_1e21_V_per_m2": -5.98, "asymmetry": 0.39, "isotope": "14N", "quadrupole_coupling_size_MHz": 2.95, "highest_NQR_line_MHz": 2.51}, "H1": {"Vzz_1e21_V_per_m2": 2.65, "asymmetry": 0.04, "isotope": "2H", "quadrupole_coupling_size_MHz": 0.183, "highest_NQR_line_MHz": 0.139}, "H2": {"Vzz_1e21_V_per_m2": 2.68, "asymmetry": 0.08, "isotope": "2H", "quadrupole_coupling_size_MHz": 0.185, "highest_NQR_line_MHz": 0.143}, "H3": {"Vzz_1e21_V_per_m2": 2.68, "asymmetry": 0.05, "isotope": "2H", "quadrupole_coupling_size_MHz": 0.185, "highest_NQR_line_MHz": 0.141}, "H4": {"Vzz_1e21_V_per_m2": 2.65, "asymmetry": 0.04, "isotope": "2H", "quadrupole_coupling_size_MHz": 0.183, "highest_NQR_line_MHz": 0.139}, "S": {"Vzz_1e21_V_per_m2": 20.2, "asymmetry": 0.94, "isotope": "33S", "quadrupole_coupling_size_MHz": 33.9, "highest_NQR_line_MHz": 19.3}}}, "structure": {"cell": {"a": 12.653, "b": 21.055, "c": 8.245}, "sites": [["Hg", "8a", 0, 0, -0.0009], ["C", "16b", 0.0394, 0.0492, 0.5753], ["C", "16b", 0.041, 0.048, 0.4061], ["C", "16b", 0.049, 0.1738, 0.132], ["C", "16b", 0.0802, 0.1049, 0.6666], ["N", "8a", 0, 0, 0.3223], ["N", "8a", 0, 0, 0.6584], ["N", "16b", 0.0368, 0.128, 0.0544], ["H", "16b", 0.0198, 0.1229, 0.7491], ["H", "16b", 0.0752, 0.0868, 0.338], ["H", "16b", 0.1039, 0.1427, 0.5842], ["H", "16b", 0.1022, 0.341, 0.9913], ["S", "16b", 0.058, 0.2381, 0.2468]], "relaxed_in": "r²SCAN+rVV10", "starting_structure": "a measured one from the Crystallography Open Database"}, "ground_state": {"method": "r²SCAN+rVV10", "program": "dft", "energy_above_hull_meV_per_atom": 250, "magnetic_order": "none"}, "notes_on_the_results": {"notes": ["Where the asymmetry is near 1, Vzz's sign and axis say little."]}, "run_times": {"this_property": ["r²SCAN+rVV10 single point with electric field gradients (46 atoms, 75 k-points): 45 s on 4 vCPUs (Intel Xeon)."]}}